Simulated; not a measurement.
{"formula": "Ac2O3", "space_group": "P-3m1", "property": "large polarons", "method": {"name": "r²SCAN, by Fröhlich's model and Feynman's solution of it, from the band masses, the Born charges and the vibrations at Γ", "program": "dft", "known_error": "In our tests on six simple semiconductors and halides, the electrons' coupling lay within 20% of the value that follows from measurements in five (listed by Devreese, arXiv:cond-mat/0004497) and was half of it in CuCl (whose measured phonon we took from memory), and holes, edges of d or f bands and compounds of Pb, Bi or Po weren't tested."}, "notes": ["Spin–orbit coupling is left out. Where an edge is made of the levels of Ac, other than s levels, it can change that carrier's mass severalfold, and the other values change with the mass.", "Masses are in electron masses, at the polar phonons' energy from each band edge, and α is the Fröhlich coupling. The model leaves out short-range forces, which can trap a carrier whatever its α.", "Here k is in the reciprocal vectors of the cell that is given.", "The remaining notes are on the crystal's structure and ground state.", "The gap in r²SCAN is typically 20 to 30% too narrow, by our tests.", "With spin–orbit coupling a gap in r²SCAN is usually too narrow, so it needn't be nearer the real one than the gap without."], "values": {"electron_frohlich_coupling": 1.76, "electron_polaron_binding_meV": 103, "electron_polaron_mass_m_e": 0.47, "hole_frohlich_coupling": null, "hole_polaron_binding_meV": null, "hole_polaron_mass_m_e": null, "mean_longitudinal_polar_phonon_meV": 57}, "structure": {"cell": {"a": 4.095, "c": 6.315}, "sites": [["Ac", "2d", "1/3", "2/3", 0.2453], ["O", "1a", 0, 0, 0], ["O", "2d", "1/3", "2/3", 0.6445]], "relaxed_in": "r²SCAN", "starting_structure": "a measured one from the Crystallography Open Database"}, "ground_state": {"method": "r²SCAN", "program": "dft", "energy_above_hull_meV_per_atom": 0, "magnetic_order": "none"}, "notes_on_the_results": {"notes": ["ε∞ is 4.19 and ε₀ is 24.1, and 1/ε∞ − 1/ε₀, as a mean over directions, is 0.197. The longitudinal polar modes that screen most lie between 36 and 64 meV.", "Electrons, at Γ: the conductivity mass is 0.33, and α uses ⟨√m⟩² = 0.33. Summed over the polar modes, α is 1.76, and with a mean phonon of 57 meV the length √(ħ/2mω) is 14.2 Å. The polaron is bound by 103 meV, and its mass is 0.47.", "Holes, at a point near k = (0.26, 0.24, 0.49): the conductivity mass is 1.9, and α uses ⟨√m⟩² = 1.8. Summed over the polar modes, α is 4.14, and with a mean phonon of 57 meV the length √(ħ/2mω) is 6.0 Å. The polaron is bound by 252 meV, and its mass is 6.6. With the band's anisotropy, the coupling adds to the polaron's mass, to first order, as α = 5.10 would in a round band. By direction and band, the masses run from about 1.0 to 14 or more, so one mass stands for them only roughly. Many carriers would lie further from the edge than the band was followed, so the conductivity mass and the polaron's mass are rough. None of these numbers for the holes counts as a value, since in r²SCAN another valley at L, or a flat stretch of the band, lies within 0.05 eV of their edge, and the model leaves that out.", "Each band within 0.12 eV of an edge is calculated out to 0.4 Å⁻¹ from it, and interpolated smoothly between the calculated directions. The conductivity mass is from the carriers' mean squared speed in those bands, by Boltzmann's weights. Their kT is set to two fifths of the phonons' energy, so that a parabolic band's current would be carried at that energy.", "For the coupling and the range of masses, a band is taken as a parabola in each direction, which understates α and the polaron's mass where it flattens further out. Where it doesn't reach the phonons' energy, the parabola is fitted where it comes nearest to that, and is rough. In the coupling, a split-off band counts by its Boltzmann factor at 300 K, or is left out if it's over 0.04 eV away and flat in some direction. A polaron's mass is the conductivity mass times the factor that Feynman's whole solution gives for the ellipsoid that best fits its band."]}, "run_times": {"this_property": ["r²SCAN DFPT Γ-point phonons, permittivity and Born charges with their ground state (5 atoms, 144 k-points, 144-point k-mesh for the field's response in a reduced basis, 600-point k-mesh for the sum of the electric susceptibility): 2.2 min on 4 vCPUs (Intel Xeon).", "r²SCAN single point with band energies, 6 runs (5 atoms, 144 k-points): from 3 s (bands at 1 k-point) to 15 s (bands at 393 k-points) on 4 vCPUs (Intel Xeon), summing to 36 s.", "Together these used 11 vCPU-minutes."]}}